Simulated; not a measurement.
{"formula": "Cs2CeNdS4", "space_group": "P-3m1", "property": "electric field gradients and quadrupole couplings", "method": {"name": "r²SCAN+rVV10", "program": "our DFT code", "known_error": "In our tests on 74 crystals, none a known magnet or with a U, 83 quadrupole couplings lay typically 10% from the measured ones, but small ones can be far off, and in four salts with nearly degenerate d orbitals Fe's Mössbauer splittings were mostly 1.6 to 3 times too large."}, "notes": ["The gradients are for atoms at rest. Vzz is the tensor's principal value of largest size. A coupling is the size of eQVzz/h, for the isotope's tabulated quadrupole moment Q (Stone, IAEA, INDC(NDS)-0833, 2021). A site's number counts its element's sites in the structure's order.", "Spin–orbit coupling is left out, which can move the gradients at and beside Ce. In our tests it moved some heavy elements' by next to nothing, and Bi's in Bi₂Se₃ by over half.", "The gradients are those of the magnetic state, whose order, uneven filling of the orbitals or slight distortion can give a site a gradient or an asymmetry that the structure's symmetry forbids. Where it makes a site's atoms differ, the largest is given. An NQR line leaves out the hyperfine field of that order, which would split it.", "Any hyperfine field from the 4f moments of Nd is left out.", "The remaining notes are on the crystal's structure and ground state.", "Nd is calculated as trivalent, with its 4f electrons held in the core, so their moment and levels are left out. Its PAW file is pslibrary's, regenerated with an added f projector that was set by agreement with VASP.", "r²SCAN leaves the 4f electron of trivalent Ce at the Fermi level, which can make an insulator a metal. A partly filled 4f shell has several states in r²SCAN, and a calculation can end in one that is up to 0.1 eV per atom above the lowest.", "Beside the open 4f shell of trivalent Ce, Eu or Yb, the gap in r²SCAN+rVV10 usually opens at the 4f levels, and was 4 to 8 times too narrow in our tests on five oxides.", "r²SCAN+rVV10 can choose the wrong magnetic order, or give one to a crystal that really has none."], "caution": "The crystal's structure or ground state is in some doubt; see the notes after the results.", "values": {"sites": {"Cs": {"Vzz_1e21_V_per_m2": -15.3, "asymmetry": 0.0, "isotope": "133Cs", "quadrupole_coupling_size_MHz": 1.27, "highest_NQR_line_MHz": 0.271}, "Ce": {"Vzz_1e21_V_per_m2": null}, "Nd": {"Vzz_1e21_V_per_m2": null}, "S1": {"Vzz_1e21_V_per_m2": -0.108, "asymmetry": 0.0, "Vzz_axis": "along c", "isotope": "33S", "quadrupole_coupling_size_MHz": 0.181, "highest_NQR_line_MHz": 0.09}, "S2": {"Vzz_1e21_V_per_m2": 0.36, "asymmetry": 0.0, "Vzz_axis": "along c", "isotope": "33S", "quadrupole_coupling_size_MHz": 0.599, "highest_NQR_line_MHz": 0.299}}}, "structure": {"cell": {"a": 4.229, "c": 16.061}, "sites": [["Cs", "2d", "1/3", "2/3", 0.2505], ["Ce", "1a", 0, 0, 0], ["Nd", "1b", 0, 0, 0.5], ["S", "2d", "1/3", "2/3", 0.5941], ["S", "2d", "1/3", "2/3", 0.9054]], "relaxed_in": "r²SCAN+rVV10", "starting_structure": "a calculated one from the Open Quantum Materials Database"}, "ground_state": {"method": "r²SCAN+rVV10", "program": "our DFT code", "energy_above_hull_meV_per_atom": 1, "magnetic_order_without_the_4f_moments_of_Nd": "ferromagnetic", "kind_of_order_is_decided_in_this_method": false}, "notes_on_the_results": {"notes": ["In 10²¹ V/m², Vzz comes out as +4.86 (asymmetry 0.00) at Ce. That isn't given as a value, since the f shell may be partly filled, and this calculation can't be relied on for which of its orbitals are filled.", "In 10²¹ V/m², Vzz comes out as +5.32 (asymmetry 0.00) at Nd. That isn't given as a value, since the 4f electrons are frozen as a round shell, which leaves out their own gradient.", "By Löwdin's projections, S1's p orbital along the axis of Vzz holds 1.59 electrons, and the two across it 1.60 each on average; S2's p orbital along the axis of Vzz holds 1.57 electrons, and the two across it 1.59 each on average. These counts move charge from anions to cations, so they compare only between sites with like neighbours, and to about 0.03 electron. In our tests an imbalance of under 0.2 electron followed the gradient poorly.", "The remaining notes are on the crystal's structure and ground state.", "The magnetic order is undecided, since the lowest states are too close to rank with confidence."]}, "run_times": {"this_property": ["Our DFT code, r²SCAN+rVV10 single point with electric field gradients (8 atoms, 288 k-points, spin-polarised): 36 s on 16 vCPUs (Intel Xeon).", "Our DFT code, r²SCAN+rVV10 single point (8 atoms, 288 k-points, spin-polarised): 40 s on 16 vCPUs (Intel Xeon).", "Together these used 20 vCPU-minutes."]}}